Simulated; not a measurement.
{"formula": "ErRu2Ge2", "space_group": "I4/mmm", "property": "shifts of the vibrations at Γ with pressure", "method": {"name": "harmonic modes at Γ, from force constants by perturbation theory in r²SCAN, in cells with 2% less and more volume, with the shape and atoms relaxed", "program": "Our DFT code, with our own scripts for the modes and their slopes", "known_error": "In our only test on a metal, Sb, the slope was nearly twice the measured one, while in 14 insulators without moments, half of 62 measured slopes, all under 10 cm⁻¹ per GPa, were met within 0.4."}, "notes": ["A Grüneisen parameter is −d ln ν/d ln V, and a slope is that times the frequency over the bulk modulus, both at zero pressure and 0 K.", "In our tests, two codes' Grüneisen parameters differed by up to 0.15 for lines above 170 cm⁻¹, and mostly by up to 0.4 for those from 90 to 150, and none under 90 was compared. For a line near 90 cm⁻¹ that pressure softens fast, they were −5.9 and −4.4.", "In our tests on 20 non-magnetic metals in r²SCAN, 1.5 times the k-points along each axis changed the highest line's Grüneisen parameter by 3% or less in 18, and by 10 and 14% in the other two.", "The k-points can move a metal's low modes far: in our tests a denser mesh raised one by half in one metal, and made a large imaginary one real in another.", "Our tests of these vibrations against measurement had no crystal with a partly filled 4f shell in the core.", "The remaining notes are on the crystal's structure and ground state.", "Er is calculated as trivalent, with its 4f electrons held in the core, so their moment and levels are left out. Its PAW file is pslibrary's, regenerated with an added f projector that was set by agreement with VASP."], "caution": "Some of these results are doubtful; see the notes after them.", "values": {"highest_mode_slope_cm-1_per_GPa": 2.8, "highest_mode_gruneisen_parameter": 1.41, "least_gruneisen_parameter_of_modes_from_50_cm-1": 0.4, "modes": [{"frequency_cm-1": 76, "symmetry": "A2u", "allowed_in": "infrared", "gruneisen_parameter": 4.1, "slope_cm-1_per_GPa": 2.1, "kinetic_energy_and_motion": "Er 67%, Ru 19%"}, {"frequency_cm-1": 93, "symmetry": "Eu", "allowed_in": "infrared", "gruneisen_parameter": 2.9, "slope_cm-1_per_GPa": 1.8, "kinetic_energy_and_motion": "Er 67%, Ru 23%"}, {"frequency_cm-1": 141, "symmetry": "Eg", "allowed_in": "Raman", "gruneisen_parameter": 0.4, "slope_cm-1_per_GPa": 0.4, "kinetic_energy_and_motion": "Ge 55%, Ru 45%"}, {"frequency_cm-1": 167, "symmetry": "B1g", "allowed_in": "Raman", "gruneisen_parameter": 1.5, "slope_cm-1_per_GPa": 1.7, "kinetic_energy_and_motion": "Ru 100%"}, {"frequency_cm-1": 249, "symmetry": "A2u", "allowed_in": "infrared", "gruneisen_parameter": 1.3, "slope_cm-1_per_GPa": 2.1, "kinetic_energy_and_motion": "Ge 59%, Ru 41%; stretches Ru–Ge"}, {"frequency_cm-1": 263, "symmetry": "A1g", "allowed_in": "Raman", "gruneisen_parameter": 2.26, "slope_cm-1_per_GPa": 3.9, "kinetic_energy_and_motion": "Ge 100%; stretches Ge–Ge"}, {"frequency_cm-1": 277, "symmetry": "Eu", "allowed_in": "infrared", "gruneisen_parameter": 1.41, "slope_cm-1_per_GPa": 2.6, "kinetic_energy_and_motion": "Ge 62%, Ru 38%; stretches Ru–Ge"}, {"frequency_cm-1": 298, "symmetry": "Eg", "allowed_in": "Raman", "gruneisen_parameter": 1.41, "slope_cm-1_per_GPa": 2.8, "kinetic_energy_and_motion": "Ru 55%, Ge 45%; stretches Ru–Ge"}], "bulk_modulus_GPa": 152, "percent_change_of_axes_for_1_percent_of_volume": {"a": 0.32, "c": 0.37}}, "structure": {"cell": {"a": 4.23, "c": 9.722}, "sites": [["Er", "2a", 0, 0, 0], ["Ru", "4d", 0, 0.5, 0.25], ["Ge", "4e", 0, 0, 0.3698]], "relaxed_in": "r²SCAN", "starting_structure": "a calculated one from the Materials Project"}, "ground_state": {"method": "r²SCAN", "program": "our DFT code", "energy_above_hull_meV_per_atom": 0, "magnetic_order_without_4f_moments": "none"}, "notes_on_the_results": {"notes": ["If it's really a metal, free electrons largely hide the infrared lines.", "A separate calculation of its harmonic spectrum, by frozen waves, found no imaginary mode at its own wavevectors."]}, "run_times": {"this_property": ["Our DFT code, r²SCAN relaxation in a fixed cell, 5 runs (5 atoms, 1,125 k-points): from 5 s to 10 s (both of those: 2 steps) on 16 vCPUs, summing to 34 s.", "Our DFT code, r²SCAN relaxation in a fixed cell, 2 runs (5 atoms, 1,125 k-points, 2 steps): 14 s each on 4 vCPUs (AMD EPYC).", "Our DFT code, r²SCAN DFPT Γ-point phonons with their ground state, 3 runs (5 atoms, 1,125 k-points): 71 s to 3.0 min each on 16 vCPUs, summing to 7.1 min.", "Together these used 2.1 vCPU-hours."]}}